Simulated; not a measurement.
{"formula": "SrMgPd2In4", "space_group": "Amm2", "property": "plasma frequency and Fermi velocity", "method": {"name": "r²SCAN", "program": "The DFT code and BoltzTraP2 26.3.1", "known_error": "In our tests on 28 metals, its plasma frequencies missed the measured ones by 13% in the median and were mostly too high, most of all in the magnets Fe and FeSn, at 1.7 and 2.6 times the measured."}, "notes": ["BoltzTraP2 interpolated the bands from 3770 irreducible k-points. The sums over the Fermi surface are at 300 K, without spin–orbit coupling. The plasma frequency is Drude's, unscreened. All electrons are taken to have one mean free path λ, which isn't calculated. Correlations that make electrons heavier are left out."], "values": {"plasma_frequency_eV": 4.57, "rms_fermi_velocity_1e5_m_per_s": 7.72, "resistivity_times_mean_free_path_1e-16_ohm_m2": 19.3, "lowest_plasma_frequency_eV": 4.06, "highest_plasma_frequency_eV": 5.06, "resistivity_times_mean_free_path_along_best_axis_1e-16_ohm_m2": 15.9, "resistivity_times_mean_free_path_along_worst_axis_1e-16_ohm_m2": 24.5}, "structure": {"cell": {"a": 7.935, "b": 4.467, "c": 10.19}, "sites": [["Sr", "2a", 0, 0, 0], ["Mg", "2b", 0.5, 0, 0.1295], ["Pd", "2a", 0, 0, 0.2843], ["Pd", "2b", 0.5, 0, 0.8539], ["In", "4c", 0.2091, 0, 0.7074], ["In", "4c", 0.3105, 0, 0.4171]], "relaxed_in": "r²SCAN", "starting_structure": "a calculated one from the Open Quantum Materials Database"}, "ground_state": {"method": "r²SCAN", "program": "dft", "energy_above_hull_meV_per_atom": 65, "magnetic_order": "none"}, "notes_on_the_results": {"notes": ["The plasma frequency is 5.06 eV along b, 4.53 along a and 4.06 along c, with a root mean square of 4.57. On their own k-mesh, these sums have 0.30 states per eV and atom at the Fermi level.", "The resistivity times λ is 15.9 × 10⁻¹⁶ Ω m² along b, 19.3 along a and 24.5 along c, with a harmonic mean of 19.3."]}, "run_times": {"this_property": ["r²SCAN single point with band energies (8 atoms, 240 k-points, bands at 90 k-points): 33 s on 4 vCPUs (AMD EPYC).", "r²SCAN single point with band energies, 9 runs (8 atoms, 240 k-points): from 21 s (bands at 228 k-points) to 50 s (bands at 1,885 k-points) on 16 vCPUs (AMD EPYC), summing to 4.9 min.", "BoltzTraP2, band interpolation and Boltzmann transport, 4 runs (8 atoms, 5 bands): from 7 s (90 irreducible k-points) to 23 s (1,400 irreducible k-points) on 4 vCPUs, summing to 54 s.", "BoltzTraP2, band interpolation and Boltzmann transport (8 atoms, 5 bands, 3,770 irreducible k-points): 59 s on 32 vCPUs (AMD EPYC).", "Together these used 1.9 vCPU-hours."]}}